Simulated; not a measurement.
{"material": "amorphous SiO₂/largely crystalline HfO₂ with an oxide layer of 75% Ta and 25% Li", "family": "dipole layers between amorphous silica and largely crystalline hafnia", "design": {"dopant": "Li", "codopant": "Ta", "share": 75}, "added_cations_1e14_per_cm2": {"Li": 1.81, "Ta": 5.44}, "method": "Learned potentials made this structure. NEP89 quenched the two films, and PET-MAD relaxed them, and then, with every mass set to 25 u, melted the middle of the stack at 5000 K, held it at 3200 K for 4.5 ps, cooled it to 1400 K in 9 ps and then to 100 K, and relaxed it. r²SCAN at 500 eV (PAW, Γ point, dipole correction) then relaxed it for up to 12 steps, towards 0.12 eV/Å. Atoms tagged 0 stayed where the potentials put them, and those tagged 2 moved as one body. The undoped stacks' and crystalline oxides' values were calculated beforehand in the DFT code, with the same PAW files. A threshold shift is the vacuum step of a blank, which is the same stack with a layer of HfO₂, less this stack's.", "check_against_measurements": "This method missed its check: for six elements, differences between mean shifts were 0.32 V off, where 0.25 was allowed and predicting no change gives 0.44. That supports a large change's direction, and not its size. The other quantities are unchecked. No measured shift was compared for Li.", "limits": "There is no silicon channel, gate metal or fixed charge, and the layer was put at the interface by hand. The potentials have no explicit long-range electrostatics. PET-MAD's energies favour large dipoles more than r²SCAN's do, so it probably exaggerates differences between layers. The slab's free faces can set its gap. The melt's height is fixed by an assumed volume for each oxide, which the added thickness mostly repeats.", "note": "This is one small glass. Its step scatters from glass to glass by 0.6 to 1.2 V, depending on the layer, so only the mean of many is a prediction. A state's shares are as the DFT code divides it among the atoms, and another division would give other shares.", "zero_of_the_shifts": "The blank only adds HfO₂ to HfO₂, which should shift nothing, yet its vacuum step lies 0.26 ± 0.05 V from that of the stack with no layer, for an unknown cause. So the zero of these shifts is unsure by about that much, and those from the blank were mostly more negative than the measured ones.", "threshold_shift_of_all_cells_V": {"mean": -0.517, "standard_error": 0.08, "cells": 126, "mean_from_the_stack_with_no_layer": -0.257}, "r2SCAN": {"vacuum_step_hafnia_less_silica_eV": 0.32, "slab_gap_eV": 3.235, "highest_filled_state_shares": {"O": 0.95, "Si": 0.0, "Hf": 0.05, "Ta": 0.0, "Li": 0.0}, "lowest_empty_state_shares": {"O": 0.36, "Si": 0.02, "Hf": 0.01, "Ta": 0.6, "Li": 0.01}, "threshold_shift_V": -1.84, "largest_force_left_eV_per_angstrom": 0.072, "dopants": {"Li": {"effective_coordination_number": 2.7, "oxygen_bond_angstrom": 1.997, "share_of_its_oxygens_on_Si": 0.33, "share_of_its_oxygens_on_Hf": 0.5}, "Ta": {"effective_coordination_number": 4.76, "oxygen_bond_angstrom": 1.92, "share_of_its_oxygens_on_Si": 0.26, "share_of_its_oxygens_on_Hf": 0.67}}, "Si_O_Si_bridges": 42, "oxygens_on_one_Si": 12, "O_O_bonds": 0}, "structure_from_the_learned_potentials": {"cell_angstrom": [10.5, 10.5, 29.0], "elements": "O Si O Si O O O Si O O Si Si O O Si Si O Si O Si O O O O O O Si O O Si Si O Si O O O O O O O O O Si O Si Si Si Si O O O O O O O O Si Si O O O O Si Si O O Si O O O O Si O O Hf O Hf O O O O O O O Hf Hf O Hf O O O O O O O O O O O Hf O Hf O O O Hf Hf O Hf O Hf O O O O Hf O O O O O Hf Hf Hf O Hf O Hf O O O O O Hf Hf O Hf Hf Hf O Hf O Hf O O O Ta Ta O O Ta O O Ta O O O Ta O O O Li O O O Ta Li O", "tags": "100110101110011100010110001110011100100000011001011110001000101100111110121121111111111222122111222222212111222122212121222111112221211222211122111111111111111111111111", "positions_angstrom": [[8.56, 1.64, 16.573], [8.084, 5.656, 6.461], [2.458, 1.23, 7.657], [0.849, 1.276, 12.154], [2.111, 5.007, 11.392], [4.621, 7.228, 5.366], [2.492, 2.984, 9.684], [8.967, 0.831, 7.045], [3.609, 6.864, 12.375], [3.92, 6.118, 9.812], [4.417, 2.902, 13.348], [7.81, 8.662, 6.662], [7.625, 8.585, 8.295], [8.392, 6.553, 10.515], [2.351, 3.442, 11.201], [6.488, 8.983, 9.389], [8.011, 5.58, 8.089], [2.859, 3.557, 5.628], [8.404, 7.239, 6.134], [6.778, 6.366, 10.777], [5.014, 1.647, 7.104], [8.78, 8.799, 13.023], [7.655, 3.043, 11.645], [6.356, 9.006, 6.03], [0.539, 3.223, 7.825], [4.599, 8.04, 7.829], [7.688, 0.301, 16.481], [8.88, 4.103, 9.807], [5.986, 7.52, 9.938], [5.016, 5.669, 5.78], [3.93, 6.607, 8.255], [6.954, 9.57, 10.834], [1.226, 7.412, 9.049], [10.477, 1.477, 13.552], [9.648, 1.973, 6.096], [4.716, 5.544, 7.358], [0.63, 0.67, 10.65], [10.43, 6.488, 8.813], [6.643, 5.344, 5.696], [5.637, 10.237, 8.619], [2.336, 6.854, 8.013], [2.965, 3.714, 7.239], [6.07, 1.26, 8.25], [6.382, 4.886, 10.222], [2.885, 6.351, 11.03], [10.417, 3.417, 6.307], [4.815, 8.59, 6.3], [8.301, 9.712, 11.732], [9.85, 0.458, 8.34], [9.417, 9.439, 10.582], [8.032, 0.641, 12.43], [2.148, 0.584, 12.759], [0.954, 2.876, 11.782], [3.967, 4.629, 5.033], [7.546, 1.38, 7.603], [0.984, 8.976, 8.905], [7.279, 2.014, 12.855], [3.644, 0.997, 6.515], [3.87, 9.921, 6.085], [9.304, 4.615, 6.076], [5.682, 1.888, 13.076], [1.226, 3.705, 5.324], [9.061, 5.695, 9.299], [7.296, 3.551, 10.154], [8.76, 9.914, 6.257], [3.258, 1.998, 5.268], [10.493, 10.124, 9.575], [0.51, 9.78, 14.984], [6.355, 2.405, 9.431], [10.276, 2.574, 18.38], [7.968, 2.654, 14.124], [2.073, 2.758, 8.192], [9.271, 4.283, 16.519], [3.315, 9.054, 22.145], [9.646, 2.632, 15.164], [8.533, 7.677, 20.355], [1.563, 7.94, 22.431], [8.648, 5.152, 19.568], [1.449, 10.391, 20.064], [5.156, 10.452, 19.839], [9.99, 7.605, 18.348], [7.241, 10.362, 18.015], [3.222, 9.657, 18.483], [1.742, 7.367, 10.585], [5.004, 8.725, 18.628], [3.111, 6.261, 16.888], [0.467, 7.104, 14.319], [10.314, 0.027, 23.534], [8.562, 4.124, 23.96], [5.061, 4.124, 23.967], [5.468, 7.817, 20.345], [8.565, 1.318, 23.909], [1.565, 9.378, 23.957], [6.641, 2.526, 18.354], [3.048, 1.951, 18.161], [1.061, 4.963, 18.957], [10.312, 9.054, 22.144], [8.562, 9.376, 23.96], [5.063, 6.567, 23.91], [3.314, 5.274, 23.536], [10.31, 1.277, 21.949], [3.315, 0.023, 23.536], [1.56, 6.568, 23.902], [8.504, 2.415, 20.199], [1.559, 1.32, 23.906], [10.364, 1.161, 19.864], [1.625, 3.33, 17.859], [10.137, 4.396, 14.06], [6.813, 0.025, 23.536], [3.316, 3.804, 22.145], [8.561, 2.689, 22.434], [8.473, 10.308, 20.182], [6.809, 3.805, 22.146], [3.315, 1.277, 21.954], [5.064, 9.375, 23.963], [1.952, 0.913, 14.735], [6.808, 6.528, 21.954], [1.36, 7.681, 20.207], [6.811, 9.056, 22.144], [1.555, 2.389, 20.263], [10.313, 6.526, 21.949], [8.562, 7.94, 22.433], [6.812, 5.273, 23.538], [1.347, 8.846, 18.591], [4.976, 2.451, 20.212], [10.423, 6.242, 19.843], [5.528, 8.312, 13.816], [6.794, 6.35, 19.837], [1.566, 4.126, 23.959], [3.314, 6.527, 21.952], [5.066, 1.318, 23.912], [3.394, 10.111, 15.192], [8.564, 6.565, 23.904], [3.209, 0.892, 19.81], [8.454, 3.56, 18.338], [10.314, 3.802, 22.144], [5.063, 7.937, 22.435], [1.565, 2.688, 22.432], [10.314, 5.274, 23.533], [10.16, 10.098, 18.327], [6.79, 1.09, 19.853], [1.835, 7.714, 17.009], [5.062, 2.687, 22.436], [6.812, 1.279, 21.952], [4.92, 4.465, 13.555], [7.11, 7.759, 18.294], [10.394, 5.64, 15.403], [9.693, 8.552, 14.698], [4.299, 6.418, 15.286], [6.512, 6.39, 12.364], [8.616, 8.928, 18.836], [1.024, 2.245, 16.004], [4.228, 6.954, 18.288], [5.148, 9.615, 15.098], [1.455, 5.004, 16.308], [3.623, 4.378, 17.78], [3.424, 2.345, 14.465], [5.151, 3.865, 18.8], [8.471, 9.483, 15.935], [8.952, 6.933, 15.724], [6.619, 4.974, 18.043], [7.449, 6.51, 16.879], [5.385, 8.708, 16.602], [3.68, 2.945, 11.9], [5.265, 5.026, 20.185], [4.97, 6.396, 13.538], [9.716, 3.84, 12.196], [6.412, 0.495, 15.47]]}, "structure_after_r2SCAN": {"cell_angstrom": [10.5, 10.5, 29.0], "elements": "O Si O Si O O O Si O O Si Si O O Si Si O Si O Si O O O O O O Si O O Si Si O Si O O O O O O O O O Si O Si Si Si Si O O O O O O O O Si Si O O O O Si Si O O Si O O O O Si O O Hf O Hf O O O O O O O Hf Hf O Hf O O O O O O O O O O O Hf O Hf O O O Hf Hf O Hf O Hf O O O O Hf O O O O O Hf Hf Hf O Hf O Hf O O O O O Hf Hf O Hf Hf Hf O Hf O Hf O O O Ta Ta O O Ta O O Ta O O O Ta O O O Li O O O Ta Li O", "tags": "100110101110011100010110001110011100100000011001011110001000101100111110121121111111111222122111222222212111222122212121222111112221211222211122111111111111111111111111", "positions_angstrom": [[8.818, 1.379, 16.534], [8.084, 5.656, 6.461], [2.458, 1.23, 7.657], [0.996, 1.142, 12.15], [2.17, 4.931, 11.39], [4.621, 7.228, 5.366], [2.513, 2.956, 9.674], [8.967, 0.831, 7.045], [3.656, 6.788, 12.378], [3.93, 6.104, 9.803], [4.541, 2.806, 13.29], [7.81, 8.662, 6.662], [7.625, 8.585, 8.295], [8.422, 6.537, 10.497], [2.446, 3.37, 11.211], [6.497, 8.973, 9.404], [8.011, 5.58, 8.089], [2.859, 3.557, 5.628], [8.404, 7.239, 6.134], [6.818, 6.336, 10.774], [5.014, 1.647, 7.104], [8.91, 8.636, 12.949], [7.785, 2.933, 11.616], [6.356, 9.006, 6.03], [0.539, 3.223, 7.825], [4.599, 8.04, 7.829], [7.95, 0.032, 16.457], [8.907, 4.077, 9.761], [6.013, 7.487, 9.932], [5.016, 5.669, 5.78], [3.93, 6.607, 8.255], [6.989, 9.526, 10.85], [1.229, 7.409, 9.062], [10.621, 1.282, 13.537], [9.648, 1.973, 6.096], [4.716, 5.544, 7.358], [0.679, 0.617, 10.637], [10.43, 6.488, 8.813], [6.643, 5.344, 5.696], [5.637, 10.237, 8.619], [2.336, 6.854, 8.013], [2.965, 3.714, 7.239], [6.07, 1.26, 8.25], [6.429, 4.837, 10.261], [2.904, 6.303, 11.042], [10.417, 3.417, 6.307], [4.815, 8.59, 6.3], [8.364, 9.609, 11.737], [9.85, 0.458, 8.34], [9.428, 9.396, 10.529], [8.13, 0.525, 12.463], [2.307, 0.419, 12.688], [1.094, 2.756, 11.83], [3.967, 4.629, 5.033], [7.546, 1.38, 7.603], [0.984, 8.976, 8.905], [7.429, 1.93, 12.865], [3.644, 0.997, 6.515], [3.87, 9.921, 6.085], [9.304, 4.615, 6.076], [5.832, 1.823, 13.064], [1.226, 3.705, 5.324], [9.076, 5.674, 9.29], [7.347, 3.504, 10.17], [8.76, 9.914, 6.257], [3.258, 1.998, 5.268], [10.5, 10.113, 9.565], [0.741, 9.523, 14.842], [6.374, 2.387, 9.438], [10.572, 2.231, 18.356], [8.173, 2.569, 14.104], [2.073, 2.758, 8.192], [9.534, 4.052, 16.521], [3.645, 8.661, 22.118], [9.866, 2.437, 15.166], [8.848, 7.305, 20.322], [1.893, 7.547, 22.403], [8.964, 4.794, 19.55], [1.758, 10.04, 20.036], [5.478, 10.082, 19.816], [10.299, 7.241, 18.331], [7.572, 10.04, 17.985], [3.524, 9.309, 18.472], [1.751, 7.314, 10.592], [5.304, 8.361, 18.626], [3.351, 5.928, 16.888], [0.677, 6.851, 14.22], [10.644, -0.366, 23.506], [8.892, 3.731, 23.932], [5.391, 3.731, 23.94], [5.796, 7.433, 20.313], [8.895, 0.925, 23.881], [1.895, 8.985, 23.93], [6.945, 2.174, 18.334], [3.398, 1.616, 18.131], [1.397, 4.636, 18.933], [10.643, 8.661, 22.117], [8.892, 8.983, 23.932], [5.393, 6.174, 23.882], [3.645, 4.881, 23.508], [10.64, 0.884, 21.921], [3.645, -0.37, 23.509], [1.89, 6.175, 23.875], [8.814, 2.04, 20.164], [1.889, 0.927, 23.878], [10.67, 0.793, 19.828], [1.936, 2.975, 17.889], [10.398, 4.186, 14.07], [7.143, -0.368, 23.508], [3.646, 3.411, 22.117], [8.892, 2.296, 22.406], [8.784, 9.929, 20.16], [7.139, 3.412, 22.119], [3.645, 0.884, 21.926], [5.394, 8.982, 23.935], [2.164, 0.704, 14.691], [7.138, 6.135, 21.926], [1.677, 7.318, 20.173], [7.141, 8.663, 22.116], [1.876, 2.032, 20.19], [10.643, 6.133, 21.922], [8.892, 7.546, 22.406], [7.142, 4.88, 23.51], [1.65, 8.499, 18.582], [5.297, 2.078, 20.184], [10.738, 5.889, 19.828], [5.574, 8.224, 13.789], [7.104, 5.97, 19.818], [1.896, 3.733, 23.932], [3.644, 6.134, 21.924], [5.397, 0.925, 23.884], [3.586, 10.0, 15.34], [8.894, 6.172, 23.876], [3.533, 0.528, 19.779], [8.751, 3.213, 18.328], [10.644, 3.409, 22.117], [5.393, 7.544, 22.407], [1.895, 2.295, 22.405], [10.644, 4.881, 23.505], [10.463, 9.744, 18.292], [7.1, 0.73, 19.83], [2.07, 7.38, 16.951], [5.392, 2.294, 22.409], [7.142, 0.886, 21.924], [5.013, 4.37, 13.476], [7.411, 7.404, 18.252], [10.684, 5.426, 15.407], [9.912, 8.314, 14.585], [4.492, 6.25, 15.28], [6.604, 6.348, 12.362], [8.916, 8.56, 18.815], [1.238, 1.962, 15.983], [4.453, 6.64, 18.275], [5.327, 9.454, 15.162], [1.72, 4.687, 16.275], [3.922, 4.048, 17.739], [3.557, 2.207, 14.391], [5.444, 3.499, 18.767], [8.717, 9.253, 15.825], [9.231, 6.72, 15.696], [6.91, 4.618, 18.017], [7.742, 6.144, 16.827], [5.649, 8.457, 16.587], [3.803, 2.847, 11.835], [5.574, 4.653, 20.156], [5.048, 6.306, 13.512], [9.849, 3.686, 12.293], [6.641, 0.292, 15.502]]}, "run_times": ["melt and quench of 2 cells with the learned potential PET-MAD, 64 runs (168 atoms): 2,199 to 11,601 s each on 4 vCPUs (AMD EPYC, Intel Xeon).", "r²SCAN relaxation, 127 runs (168 atoms): 124 to 690 s each on 16 vCPUs (AMD EPYC, Intel Xeon).", "HSE06 single point, 4 runs (168 atoms): 436 to 1,161 s each on 16 vCPUs (AMD EPYC, Intel Xeon)."]}